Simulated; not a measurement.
{"formula": "FeNi9Sb2", "space_group": "P4/mmm", "property": "magnetocrystalline anisotropy and orbital moments", "method": {"name": "r²SCAN with spin–orbit coupling, in the projected form, by second variation, summed by tetrahedra", "program": "dft", "known_error": "On 20 ferromagnetic metals in our tests, given their measured structures and orders, it had the measured easy direction for 16 and the anisotropy constant within a factor of two for 10, but another order can reverse its sign. r²SCAN has no unique form for spins that can tilt. On 60 random magnets with small cells, in the DFT code but with smearing, older PAW data and coarser k-meshes, the spin–orbit part in its multicollinear form, which we trust less, differed from the projected form's by a median of 21%, and had the other sign for 6. In the projected form, second variation came within 10% of self-consistent runs for 56 of the 58 of those that had both."}, "notes": ["These values belong to the calculated collinear order, which may well not be the real one, and another order would have others.", "The anisotropy is for 0 K, and includes the dipolar energy. We haven't tested the orbital moments against measurements.", "The remaining notes are on the crystal's structure and ground state.", "r²SCAN puts the magnetic metals Cr, Fe and Co too low in energy beside many of their compounds, so one that has been made can seem unstable, most of all where that element is among its competing phases.", "r²SCAN can give a metal moments that are too large, or that the real one lacks, and can choose the wrong order."], "caution": "The crystal's structure or ground state is in some doubt; see the notes after the results.", "values": {"anisotropy_constant_MJ_per_m3": -0.38, "anisotropy_energy_meV_per_magnetic_atom": -0.057, "easy_plane_at_right_angles_to": "c", "direction_is_clear_of_the_k_point_error": true, "orbital_moments_μB": {"spins along c": {"Fe": 0.051, "Ni1": 0.043, "Ni3": 0.002, "Ni4": 0.036}, "spins along a": {"Fe": 0.053, "Ni1": 0.049, "Ni3": 0.005, "Ni4": 0.032}}}, "structure": {"cell": {"a": 3.652, "c": 10.813}, "sites": [["Fe", "1a", 0, 0, 0], ["Ni", "1c", 0.5, 0.5, 0], ["Ni", "2e", 0, 0.5, 0.5], ["Ni", "2h", 0.5, 0.5, 0.33], ["Ni", "4i", 0, 0.5, 0.1537], ["Sb", "2g", 0, 0, 0.3268]], "relaxed_in": "r²SCAN", "starting_structure": "a calculated one from the Alexandria database"}, "ground_state": {"method": "r²SCAN", "program": "dft", "energy_above_hull_meV_per_atom": 41, "magnetic_order": "antiferromagnetic", "kind_of_order_is_decided_in_this_method": false}, "notes_on_the_results": {"notes": ["In the calculated order, spins are parallel out to 7.30 Å, and opposed in all of the Ni4–Ni4 pairs at 7.49 Å and in none of the Fe–Ni4 pairs at 7.71 Å. An element's sites are numbered as they come in the structure. The real crystal's pattern can be another.", "Spin–orbit coupling is added to the collinear state by second variation. In r²SCAN the spin moments within atomic spheres are Fe ±3.25, Ni1 ±0.77, Ni3 ±0.07, Ni4 ±0.53 μB. The magnetic atoms are taken to be those of Fe, Ni1 and Ni4.", "The spins lie in the plane at right angles to c. Along c they cost 0.057 meV per magnetic atom more, so K = −0.380 MJ/m³, to within about 0.043 from the k-points and how they are summed.", "In meV per magnetic atom, the energy along a less that along c is made of −0.0380 from spin–orbit coupling in second variation with smearing, +0.0128 from removing the smearing and −0.0317 from the dipolar fields between the atoms (without a sample's shape). Half the change in each element's spin–orbit energy is Fe −0.0096, Ni −0.0299, Sb −0.0008. That splits what two elements cause together equally between them, and would add up to the first part if second order were exact.", "Orbital moments are means over a site's atoms, projected on orthogonalised (Löwdin) atomic orbitals, in second variation, and positive where parallel to the atom's spin.", "The dipolar part is summed over the spin density of the run without spin–orbit coupling. It leaves out each atom's field on itself, taking an atom to be all the points that lie nearest to it. With touching spheres as the atoms, it would be −0.0316 meV per magnetic atom, in place of −0.0317.", "In its projected form, r²SCAN sees the spin density only along the direction that is being tested, so a tilt of the spins away from that direction has no exchange field.", "The finest k-mesh has 1,296 points. The directions' energies are summed on it by tetrahedra, which have no smearing but converge more slowly with the k-mesh. The density, the spin and orbital moments and the elements' shares have a Gaussian smearing of 0.1 eV. The PAW data and the cutoff, of 561 eV, are the defaults of the DFT code.", "The remaining notes are on the crystal's structure and ground state.", "The magnetic order is undecided, since the lowest states are too close to rank with confidence."]}, "run_times": {"this_property": ["r²SCAN single point (24 atoms, 162 k-points, spin-polarised): 68 s on 8 vCPUs (Intel Xeon).", "NumPy and SciPy, dipolar sum over the spin density: 13 s on 8 vCPUs (Intel Xeon).", "r²SCAN single point with force-theorem magnetic anisotropy, continued from the converged state, 2 runs (24 atoms, 162 k-points, spin-polarised): 3.8 min and 11 min (1,296-point k-mesh for the non-self-consistent bands) on 8 vCPUs (Intel Xeon).", "Together these used 2.2 vCPU-hours."]}}